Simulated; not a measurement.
{"formula": "LiMgSeI", "space_group": "R3m", "property": "relaxed structure and formation energy", "method": {"name": "r²SCAN+rVV10", "program": "dft"}, "notes": ["A learned potential took the relaxation's first steps, and DFT finished it. No distortion of lower symmetry was looked for, except any that an order of spins or orbitals brings, so the crystal may be unstable against one.", "The values with spin–orbit coupling rest on a further run, with no atom moved. All the others leave it out.", "The hull is built from a list of measured and predicted phases of these elements, in the same method. Most of those were relaxed by a learned potential and then loosely by DFT, which in a few left the potential's cell as it was.", "Our list of phases has no other structure of this formula, so none was compared.", "The gap in r²SCAN+rVV10 is typically 20 to 30% too narrow, by our tests.", "With spin–orbit coupling a gap in r²SCAN+rVV10 is usually too narrow, so it needn't be nearer the real one than the gap without."], "structure": {"cell": {"a": 4.271, "c": 21.583}, "sites": [["Li", "3a", 0, 0, 0], ["Mg", "3a", 0, 0, 0.4798], ["Se", "3a", 0, 0, 0.115], ["I", "3a", 0, 0, 0.6121]], "relaxed_in": "r²SCAN+rVV10", "before_relaxation": {"source": "a calculated one from the Alexandria database", "space_group": "R3m", "cell": {"a": 4.315, "c": 21.955}, "sites": [["Li", "3a", 0, 0, 0], ["Mg", "3a", 0, 0, 0.4804], ["Se", "3a", 0, 0, 0.1148], ["I", "3a", 0, 0, 0.6121]]}}, "values": {"formation_energy_eV_per_atom": -1.357, "energy_above_hull_meV_per_atom": 62, "cohesive_energy_eV_per_atom": 3.26, "band_gap_eV": 3.65, "gap_is_direct": true, "least_direct_gap_eV": 3.65, "density_g_per_cm3": 3.46, "volume_Å3_per_atom": 28.41, "magnetic_order": "none", "formation_energy_with_spin_orbit_eV_per_atom": -1.349, "band_gap_with_spin_orbit_eV": 3.46, "least_direct_gap_with_spin_orbit_eV": 3.46, "dimensions_of_bonding": 3, "is_polar": true, "nearest_neighbours_Å": {"Li–Se": 2.48, "Mg–Se": 2.56, "Li–I": 2.73}, "neighbours": {"Li": "1 Se at 2.48 Å and 3 I at 2.73 Å [LiSeI₃ tetrahedron, angles 103 to 116°]", "Mg": "3 Se at 2.56 Å and 1 I at 2.85 Å [MgSe₃I tetrahedron, angles 105 to 113°]", "Se": "1 Li at 2.48 Å and 3 Mg at 2.56 Å", "I": "3 Li at 2.73 Å and 1 Mg at 2.85 Å"}, "lowest_mixture_of_other_formulas": [{"formula": "LiI", "space_group": "Fm-3m", "share_of_atoms": 0.5, "formation_energy_eV_per_atom": -1.365, "structure_is_from": "the Materials Project"}, {"formula": "MgSe", "space_group": "Fm-3m", "share_of_atoms": 0.5, "formation_energy_eV_per_atom": -1.473, "structure_is_from": "the Materials Project"}], "energy_above_that_mixture_meV_per_atom": 62}, "notes_on_the_results": {"notes": ["Through its 1 Se and 3 I, Li shares corners with 6 Li (Li–I–Li 103°) and 6 Mg. Through its 3 Se and 1 I, Mg shares corners with 6 Li and 6 Mg (Mg–Se–Mg 113°).", "The formation energy is relative to bcc Li, hcp Mg, trigonal Se and solid I₂.", "No moments survive from a start with parallel spins.", "The band gap is direct, at Γ."], "on_the_method": {"known_error": "On compounds with a large volume per atom in our tests, it missed measured formation enthalpies by 0.06 eV per atom and volumes by 1.7% on average. Its competing phases and elements may have used any of our builds. Put on one zero, their energies agreed within 0.13 meV per atom in nine of ten, but about one magnetic run in fifty ended in another state."}}, "run_times": {"relaxation_and_ground_state": ["The learned potential PET-MAD, first guess at the structure, which DFT may not use (4 atoms): 14 s on 4 vCPUs (AMD EPYC).", "r²SCAN+rVV10 single point, 3 runs (4 atoms): from 4 s (64 k-points) to 14 s (108 k-points, spin-polarised) on 4 vCPUs (Intel Xeon), summing to 27 s.", "r²SCAN+rVV10 relaxation (4 atoms, 108 k-points, 5 steps): 14 s on 4 vCPUs (Intel Xeon).", "r²SCAN+rVV10 single point with band energies, 2 runs (4 atoms, 108 k-points): 8 s (bands at 68 k-points) and 8 s (bands at 3 k-points) on 4 vCPUs (Intel Xeon).", "r²SCAN+rVV10+SOC single point with band energies (4 atoms, 64 k-points, bands at 9 k-points): 9 s on 4 vCPUs (Intel Xeon).", "r²SCAN+rVV10+SOC single point with band energies (4 atoms, 64 k-points, with a search for the band edges over many further k-points): 10 s on 16 vCPUs (Intel Xeon).", "Together these used 8.0 vCPU-minutes."]}}